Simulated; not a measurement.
{"formula": "NbIr3", "space_group": "Pm-3m", "property": "relaxed structure and formation energy", "method": {"name": "r²SCAN", "program": "dft", "known_error": "On alloys and other crystals with few anions or none in our tests, it missed measured formation enthalpies by 0.05 eV per atom and volumes by 1.5% on average."}, "notes": ["A learned potential took the relaxation's first steps, and DFT finished it. No distortion of lower symmetry was looked for, except any that an order of spins or orbitals brings, so the crystal may be unstable against one.", "The values with spin–orbit coupling rest on a further run, with no atom moved. All the others leave it out.", "The hull is built from a list of measured and predicted phases of these elements, in the same method. Most of those were relaxed by a learned potential and then loosely by DFT, which in a few left the potential's cell as it was.", "In our tests the cohesive energies of 22 transition metals missed by 0.4 eV per atom on average, and a compound carries its elements' errors in proportion.", "The states at the Fermi level are averaged over about 0.1 eV.", "The formation energy is relative to bcc Nb and fcc Ir.", "A real form can lie above another if it is made at high pressure or temperature. DFT can also misrank two forms, as r²SCAN puts rutile above anatase, and hcp Co above bcc."], "caution": "Some of these results are doubtful; see the notes after them.", "values": {"formation_energy_eV_per_atom": -0.678, "energy_above_hull_meV_per_atom": 9, "cohesive_energy_eV_per_atom": 7.63, "band_gap_eV": 0.0, "states_at_fermi_level_per_eV_per_atom": 0.31, "unenhanced_sommerfeld_coefficient_mJ_per_K2_per_mol_of_atoms": 0.74, "density_g_per_cm3": 18.75, "volume_Å3_per_atom": 14.82, "magnetic_order": "none", "formation_energy_with_spin_orbit_eV_per_atom": -0.67, "band_gap_with_spin_orbit_eV": 0.0, "states_at_fermi_level_with_spin_orbit_per_eV_per_atom": 0.32, "dimensions_of_bonding": 3, "is_polar": false, "nearest_neighbours_Å": {"Nb–Ir": 2.76}, "neighbours": {"Nb": "12 Ir at 2.76 Å [cuboctahedron]", "Ir": "4 Nb at 2.76 Å and 8 Ir at 2.76 Å [cuboctahedron]"}, "shortest_distances_of_other_pairs_Å": {"Nb–Nb": 3.9}, "lowest_mixture_of_other_formulas": [{"formula": "NbIr2", "space_group": "I4_1/amd", "share_of_atoms": 0.75, "formation_energy_eV_per_atom": -0.64, "structure_is_from": "Alexandria"}, {"formula": "Ir", "share_of_atoms": 0.25}], "energy_above_that_mixture_meV_per_atom": -197}, "measured": ["Measured at an unlisted temperature: a = 3.890 Å (Transactions of the Metallurgical Society of AIME 230, 1268, 1964; COD 1538111). The relaxed volume is 0.7% larger.", "Measured: density 18.8 g/cm³ (L12).", "Measured: volume 14.72 Å³/atom (diffraction).", "Measured: volume 14.75 Å³/atom (diffraction)."], "structure": {"cell": {"a": 3.899}, "sites": [["Nb", "1a", 0, 0, 0], ["Ir", "3c", 0, 0.5, 0.5]], "relaxed_in": "r²SCAN", "before_relaxation": {"source": "a measured one from the Crystallography Open Database", "space_group": "Pm-3m", "cell": {"a": 3.89}, "sites": [["Nb", "1a", 0, 0, 0], ["Ir", "3c", 0, 0.5, 0.5]]}}, "notes_on_the_results": {"notes": ["The crystal lies 9 meV per atom above another structure of this formula, one built by analogy with a form of NbRh₃, in space group P6_3/mmc. That structure has a formation energy of −0.687 eV per atom and 14.8 Å³ per atom, and is listed with 24 atoms in its primitive cell. On its own mesh of k-points, that structure's gap is zero in r²SCAN.", "The relaxed crystal is itself among the listed phases, one from the Materials Project, and the Materials Project or the COD lists a sample in its space group.", "No lower state came from starting with parallel spins."]}, "run_times": {"relaxation_and_ground_state": ["r²SCAN single point, 4 runs (4 atoms): from 2 s (9×9×9 k-mesh, light settings) to 10 s (9×9×9 k-mesh, spin-polarised, light settings) on 4 vCPUs, summing to 20 s.", "r²SCAN relaxation, 2 runs (4 atoms, 4 steps): 7 s (686 k-points) and 13 s (3,456 k-points) on 4 vCPUs (AMD EPYC).", "r²SCAN single point with band energies (4 atoms, 686 k-points, bands at 140 k-points): 8 s on 4 vCPUs (Intel Xeon).", "r²SCAN single point with density of states (4 atoms, 2,916 k-points): 4 s on 4 vCPUs (AMD EPYC).", "r²SCAN+SOC single point with density of states (4 atoms, 2,916 k-points): 25 s on 16 vCPUs (AMD EPYC).", "Together these used 10 vCPU-minutes."]}}